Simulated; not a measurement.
{"formula": "SrAl2Sn2", "space_group": "I4/mmm", "property": "Mössbauer parameters", "of": {"nucleus": "119Sn"}, "method": {"name": "r²SCAN", "program": "dft", "known_error": "In our tests its isomer shifts missed 27 measured ones by 0.12 mm/s on average, and its splittings were typically a quarter off, and too large for tin(II)."}, "notes": ["The parameters are for atoms at rest. Velocities are for the γ ray of 23.87 keV. The splitting has the sign of eQVzz, for the excited level's tabulated quadrupole moment Q of −132 mb (Stone, IAEA, INDC(NDS)-0833, 2021).", "The isomer shift is against CaSnO₃ or SnO₂, from the density at the nucleus by a straight line that is fitted to the measured shifts of 27 sites. How well it ranks similar crystals hasn't been tested.", "Spin–orbit coupling is left out, which can move the gradients at and beside Sn. In our tests it moved some heavy elements' by next to nothing, and Bi's in Bi₂Se₃ by over half."], "caution": "The crystal's structure or ground state is in some doubt; see the notes after the results.", "values": {"sites": {"Sn": {"isomer_shift_mm_per_s": 2.1, "quadrupole_splitting_mm_per_s": -0.51, "Vzz_1e21_V_per_m2": 6.13, "asymmetry": 0, "Vzz_axis": "along c"}}}, "structure": {"cell": {"a": 4.385, "c": 13.998}, "sites": [["Sr", "2a", 0, 0, 0], ["Al", "4d", 0, 0.5, 0.25], ["Sn", "4e", 0, 0, 0.3731]], "relaxed_in": "r²SCAN", "starting_structure": "a guess, made by putting other elements into a known structure and scaling its cell"}, "ground_state": {"method": "r²SCAN", "program": "dft", "energy_above_hull_meV_per_atom": 119, "magnetic_order": "none"}, "notes_on_the_results": {"notes": ["By Löwdin's projections, Sn's valence shell holds 1.34 s and 2.97 p electrons, of which the p orbital along the axis of Vzz holds 0.96 electrons, and the two across it 1.01 each on average. These counts move charge from anions to cations, so they compare only between sites with like neighbours, and to about 0.03 electron. In our tests an imbalance of under 0.2 electron followed the gradient poorly. In a few test crystals an s electron was worth about +3.6 mm/s of shift, and a p electron −0.4.", "The remaining notes are on the crystal's structure and ground state.", "Another structure of this formula, one built by analogy with a form of SrAl₂Ge₂, in space group P-3m1, lies 73 meV per atom below the crystal."]}, "run_times": {"this_property": ["r²SCAN single point with electric field gradients, 2 runs (5 atoms): 14 s (1,600 k-points) and 19 s (3,087 k-points) on 4 vCPUs (AMD EPYC).", "r²SCAN single point (5 atoms, 800 k-points): 12 s on 4 vCPUs (AMD EPYC).", "Together these used 3.0 vCPU-minutes."]}}